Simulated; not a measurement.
{"formula": "VGa", "space_group": "P2_1/m", "property": "magnetocrystalline anisotropy and orbital moments", "method": {"name": "r²SCAN with spin–orbit coupling, in the projected form, by second variation, summed by tetrahedra", "program": "dft", "known_error": "On 20 ferromagnetic metals in our tests, given their measured structures and orders, it had the measured easy direction for 16 and the anisotropy constant within a factor of two for 10, but another order can reverse its sign. r²SCAN has no unique form for spins that can tilt. On 60 random magnets with small cells, in the DFT code but with smearing, older PAW data and coarser k-meshes, the spin–orbit part in its multicollinear form, which we trust less, differed from the projected form's by a median of 21%, and had the other sign for 6. In the projected form, second variation came within 10% of self-consistent runs for 56 of the 58 of those that had both."}, "notes": ["The anisotropy is for 0 K, and includes the dipolar energy. We haven't tested the orbital moments against measurements.", "The remaining notes are on the crystal's structure and ground state.", "r²SCAN can give a metal moments that are too large, or that the real one lacks, and can choose the wrong order.", "r²SCAN's large moments on V made several metals' volumes over 5% too large in our tests."], "structure": {"cell": {"a": 2.731, "b": 4.441, "c": 4.759, "beta": 93.86}, "sites": [["V", "2e", 0.0808, 0.25, 0.3492], ["Ga", "2e", 0.5067, 0.25, 0.8374]], "relaxed_in": "r²SCAN", "starting_structure": "a calculated one from the Alexandria database"}, "values": {"anisotropy_constant_MJ_per_m3": 0.049, "anisotropy_energy_meV_per_magnetic_atom": 0.0088, "easy_axis": "b", "hard_axis": "[1 0 0.04]", "direction_is_clear_of_the_k_point_error": true, "orbital_moments_μB": {"spins along b": {"V": -0.02}, "spins along c": {"V": -0.017}}}, "ground_state": {"method": "r²SCAN", "program": "dft", "energy_above_hull_meV_per_atom": 0, "magnetic_order": "antiferromagnetic"}, "notes_on_the_results": {"notes": ["In the calculated order, spins are opposed in all of the V–V pairs at 2.70 Å and in all at 2.73 Å. The real crystal's pattern can be another.", "Spin–orbit coupling is added to the collinear state by second variation. In r²SCAN the spin moments within atomic spheres are V ±1.69 μB.", "The easiest direction is b. Spins along c cost 0.0088 meV per magnetic atom more, and along [1 0 0.04], the hardest, 0.0819. The barrier between the first two is K = 0.049 MJ/m³, to within about 0.005 from the k-points and how they are summed.", "In meV per magnetic atom, the energy along c less that along b is made of +0.0140 from spin–orbit coupling in second variation with smearing, +0.0017 from removing the smearing and −0.0069 from the dipolar fields between the atoms (without a sample's shape). Half the change in each element's spin–orbit energy is V −0.0002, Ga +0.0139. That splits what two elements cause together equally between them, and would add up to the first part if second order were exact.", "Orbital moments are means over a site's atoms, projected on orthogonalised (Löwdin) atomic orbitals, in second variation, and positive where parallel to the atom's spin.", "The dipolar part is summed over the spin density of the run without spin–orbit coupling. It leaves out each atom's field on itself, taking an atom to be all the points that lie nearest to it. With touching spheres as the atoms, it would be −0.0084 meV per magnetic atom, in place of −0.0069.", "In its projected form, r²SCAN sees the spin density only along the direction that is being tested, so a tilt of the spins away from that direction has no exchange field.", "The finest k-mesh has 2,880 points. The directions' energies are summed on it by tetrahedra, which have no smearing but converge more slowly with the k-mesh. The density, the spin and orbital moments and the elements' shares have a Gaussian smearing of 0.1 eV. The PAW data and the cutoff, of 429 eV, are the defaults of the DFT code."]}, "run_times": {"this_property": ["r²SCAN single point (8 atoms, 360 k-points, spin-polarised): 23 s on 4 vCPUs (Intel Xeon).", "NumPy and SciPy, dipolar sum over the spin density: 3 s on 4 vCPUs (Intel Xeon).", "r²SCAN single point with force-theorem magnetic anisotropy, continued from the converged state (8 atoms, 360 k-points, 2,880-point k-mesh for the non-self-consistent bands, spin-polarised): 7.1 min on 4 vCPUs (Intel Xeon).", "Together these used 30 vCPU-minutes."]}}